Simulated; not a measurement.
{"formula": "Tb3CuAl3Ge2", "space_group": "P-62m", "property": "plasma frequency and Fermi velocity", "method": {"name": "r²SCAN", "program": "Our DFT code and BoltzTraP2 26.3.1", "known_error": "In our tests on 28 metals, its plasma frequencies missed the measured ones by 13% in the median and were mostly too high, most of all in the magnets Fe and FeSn, at 1.7 and 2.6 times the measured."}, "notes": ["BoltzTraP2 interpolated the bands from 126 irreducible k-points. The sums over the Fermi surface are at 300 K, without spin–orbit coupling. The plasma frequency is Drude's, unscreened. All electrons are taken to have one mean free path λ, which isn't calculated. Correlations that make electrons heavier are left out.", "The remaining notes are on the crystal's structure and ground state.", "Tb is calculated as trivalent, with its 4f electrons held in the core, so their moment and levels are left out. Its PAW file is pslibrary's, regenerated with an added f projector that was set by agreement with VASP."], "structure": {"cell": {"a": 6.994, "c": 4.176}, "sites": [["Tb", "3f", 0.4024, 0, 0], ["Cu", "1a", 0, 0, 0], ["Al", "3g", 0.7696, 0, 0.5], ["Ge", "2d", "1/3", "2/3", 0.5]], "relaxed_in": "r²SCAN", "starting_structure": "a calculated one from the Open Quantum Materials Database"}, "values": {"plasma_frequency_eV": 3.47, "rms_fermi_velocity_1e5_m_per_s": 4.92, "resistivity_times_mean_free_path_1e-16_ohm_m2": 20.8, "lowest_plasma_frequency_eV": 2.96, "highest_plasma_frequency_eV": 3.7, "resistivity_times_mean_free_path_along_best_axis_1e-16_ohm_m2": 18.3, "resistivity_times_mean_free_path_along_worst_axis_1e-16_ohm_m2": 28.6}, "ground_state": {"method": "r²SCAN", "program": "our DFT code", "energy_above_hull_meV_per_atom": 0, "magnetic_order_without_4f_moments": "none"}, "notes_on_the_results": {"notes": ["The plasma frequency is 3.70 eV in the ab plane and 2.96 along c, with a root mean square of 3.47. On their own k-mesh, these sums have 0.37 states per eV and atom at the Fermi level.", "The resistivity times λ is 18.3 × 10⁻¹⁶ Ω m² in the ab plane and 28.6 along c, with a harmonic mean of 20.8."]}, "run_times": {"this_property": ["Our DFT code, r²SCAN single point with band energies (9 atoms, 360 k-points, bands at 48 k-points): 20 s on 4 vCPUs (AMD EPYC).", "Our DFT code, r²SCAN single point with band energies, 2 runs (9 atoms, 360 k-points): 10 s (bands at 126 k-points) and 12 s (bands at 320 k-points) on 16 vCPUs (AMD EPYC).", "BoltzTraP2, band interpolation and Boltzmann transport, 2 runs (9 atoms, 3 bands): 4 s (48 irreducible k-points) and 5 s (126 irreducible k-points) on 4 vCPUs (AMD EPYC).", "Together these used 7.8 vCPU-minutes."]}}